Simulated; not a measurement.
{"formula": "BaLaF5", "space_group": "P4/mmm", "property": "elastic stiffness", "method": {"name": "r²SCAN, from the stresses under strains of about 1% with the atoms relaxed, at 0 K", "program": "dft", "known_error": "In our tests of r²SCAN on semiconductors and insulators without moments, the bulk modulus was typically 6% from the measured one (167 crystals), and the shear modulus 4%, mostly too high (57)."}, "notes": ["The constants are the independent ones, in Voigt's notation, with x along a and y in the plane of a and b.", "The first three moduli are a polycrystal's, as Hill's means of Reuss's and Voigt's bounds, and they give the sound speeds and the Debye temperature. The hydrostatic bulk modulus is a single crystal's, in the limit of zero pressure. The minimum conductivity is Cahill's estimate of what vibrations alone would carry in the same solid fully disordered, at high temperature, and isn't the crystal's.", "An elastically stable crystal can still have unstable vibrations.", "The remaining notes are on the crystal's structure and ground state.", "The gap of a halide in r²SCAN is typically 25 to 35% too narrow, by our tests."], "structure": {"cell": {"a": 4.077, "c": 6.548}, "sites": [["Ba", "1a", 0, 0, 0], ["La", "1d", 0.5, 0.5, 0.5], ["F", "1c", 0.5, 0.5, 0], ["F", "4i", 0, 0.5, 0.3]], "relaxed_in": "r²SCAN", "starting_structure": "a calculated one from the Alexandria database"}, "values": {"bulk_modulus_GPa": 84.6, "shear_modulus_GPa": 38.8, "young_modulus_GPa": 101, "poisson_ratio": 0.3, "elastically_stable": true, "elastic_constants_GPa": {"C11": 164, "C12": 44.1, "C13": 65.4, "C33": 98.3, "C44": 48.6, "C66": 27.1}, "density_g_per_cm3": 5.66, "hydrostatic_bulk_modulus_GPa": 83.1, "bulk_modulus_bounds_GPa": [83.1, 86.1], "shear_modulus_bounds_GPa": [36.1, 41.6], "universal_anisotropy_index": 0.79, "bulk_over_shear_modulus": 2.18, "young_moduli_along_x_y_z_GPa": [120, 120, 57.1], "linear_compressibilities_along_x_y_z_per_TPa": [2.77, 2.77, 6.48], "longitudinal_sound_speed_km_per_s": 4.91, "transverse_sound_speed_km_per_s": 2.62, "mean_sound_speed_km_per_s": 2.93, "debye_temperature_K": 349, "minimum_lattice_thermal_conductivity_W_per_m_K": 0.91}, "ground_state": {"method": "r²SCAN", "program": "dft", "energy_above_hull_meV_per_atom": 29, "magnetic_order": "none"}, "run_times": {"this_property": ["r²SCAN relaxation in a fixed cell for the elastic constants, 4 runs (7 atoms, 150 k-points, 3 steps): 11 to 13 s each on 4 vCPUs (AMD EPYC), summing to 48 s."]}}